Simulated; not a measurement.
{"pair": "Tc–Bi", "atomic_numbers": [43, 83], "series": ["Short-range repulsion between Tc and another atom", "Short-range repulsion between Bi and another atom"], "about": "The energy of two neutral atoms as they're pushed together, over that of the separate atoms in the same method. It sets how an ion scatters and slows in plasma etching, sputtering and implantation. Each value is that of the lowest electronic state found with the nuclei at rest. A real collision can be too fast to stay in that state, and can eject electrons, and in a solid the neighbours change the last few eV.", "method": "All-electron calculations in PySCF, spin-unrestricted, with scalar relativity (spin-free X2C), Gaussian nuclei, density fitting and no spin–orbit coupling. The basis is Dyall's uncontracted all-electron triple-zeta one, to which we added even-tempered diffuse functions, and d and f functions in its gaps. It has no counterpoise correction. Of the functionals, r²SCAN is the main one, and only ωB97M-V has a term for dispersion.", "search": "At each distance r²SCAN searched the spins and the numbers of filled σ, π, δ and φ orbitals, in the like double-zeta basis, with real orbitals and the symmetry C2v. It moved one electron at a time, tried the neighbouring distances' configurations and orbitals, and tried opposite spins on the two atoms. The other methods ranked up to twelve of its configurations within 2 eV of its lowest, in that basis. Its own lowest few and each of theirs were then run in the triple-zeta basis, where each method gives its lowest. They all start from r²SCAN's orbitals, so they can miss a state that it puts higher or lacks, as where Hartree–Fock would part the two spins further, or slide into another of the same symmetry. No solution's stability was tested, so one may be a saddle point, and too high. For each free atom, up to eight within 2 eV were run in every method. A d-block atom was also run from every high-spin filling of its s and d orbitals, and of their hybrids. Under about 100 eV, Hartree–Fock then made a like search of its own for the pair, and gives the lower of its two results. MP2 and CCSD(T) weren't run on that search's states. Since r²SCAN doesn't keep Tc's d⁵s², every method, with MP2 and CCSD(T), was also run under about 15 eV from the free atoms' Hartree–Fock orbitals, with Tc in that state and any spins opposed, and gives its lowest result.", "correlated_methods": "CCSD(T) is unrestricted MP2 in the triple-zeta basis, plus the difference between CCSD(T) and MP2 in the double-zeta one, without its highest empty orbitals. For the pair it's the lowest over the configurations that are lowest in r²SCAN, ωB97M-V or MP2. A run with an amplitude over 0.6 has broken down, and isn't counted, for the pair or for an atom. CCSD(T) also needs the same Hartree–Fock determinant in both bases. So under 100 eV it isn't given where a jump in the difference between their MP2 correlation energies suggests otherwise, as at about 0.2% of points. MP2 and CCSD(T) correlate the outer 36 of the 126 electrons, and are given only at distances where a gap still lies between those and the rest. In MP2 tests of four heavy pairs that freeze shallow shells, that raised the repulsion by up to 4% at 20 to 110 eV, and by up to 16% at a few eV.", "formulas": "ZBL, Kr–C and Molière aren't calculations of this pair. They're the general screened Coulomb formulas that simulators of sputtering and implantation use, with the last two on Firsov's screening length, as in SDTrimSP's manual (Mutzke et al., report IPP 2019-02).", "numerical_checks": "A sample of 89 pairs was searched again, about twice as widely. Atoms with open d shells are the hardest to search, and there is one such atom in 39 of those pairs, and two in 14. Of the sample's 1845 distances, the second search was over 0.05 eV lower at 5 (at worst by 0.08 eV, for Mg–La at 2.2 Å, or 4% of its energy of 2.11 eV), and the first at 4 (at worst by 0.12 eV, for Br–Zr at 2 Å, or 7.1% of its energy of -1.67 eV). At 24 test geometries of 12 pairs, a much finer grid, exact integrals on the same density, and dropping fewer nearly dependent functions each moved r²SCAN's repulsion by at most 0.004 eV, and at most 0.7%.", "lab_check": "This sort of pair hasn't been checked against measurements, which we have only for pairs of noble gases. Pairs of noble gases missed our check against 26 curves of 14 pairs, which were fitted to the scattering of fast beams between 1954 and 1974, and mostly come from one review (Leonas, Sov. Phys. Usp. 15, 266 (1973)). At the middles of those curves, from 0.4 to 78 eV, r²SCAN's closest approach is off by a mean 5.4% (the mark was 5%, the signed mean is +3.7% and the worst 13%), CCSD(T)'s by 5.4% and the ZBL formula's by 9.7%. In its changes between pairs, of a mean 0.61 Å, r²SCAN is off by 21% (the mark was a third), with the right sign in 219 of the 222 over 0.1 Å.", "doubts": ["All the methods lack spin–orbit coupling, which is strong in Bi. In rough tests of six pairs with W, Pt, Pb or Bi (smeared r²SCAN without spin, in the double-zeta basis), it raised the repulsion by 8 to 48% at 2 to 5 eV, and moved it by up to 5% near 35 eV, and by at most 0.6% over 200 eV. So the last few eV are probably too low, and the free atom's spin needn't be the real one's.", "Some of these results are doubtful; see the notes after them."], "free_atoms_in_r²SCAN": {"Tc": {"spin": 5, "highest_filled_level_eV": -3.62}, "Bi": {"spin": 3, "highest_filled_level_eV": -5.56}}, "energies_eV": [{"distance_Å": 0.4, "r²SCAN": 8058.5, "LDA": 8034.2, "PBE0": 8052.1, "ωB97M-V": 8057.1, "Hartree–Fock": 8074.7, "ZBL": 8691.9, "Kr–C": 7575.0, "Molière": 9160.4}, {"distance_Å": 0.45, "r²SCAN": 5634.8, "LDA": 5615.3, "PBE0": 5630.0, "ωB97M-V": 5634.1, "Hartree–Fock": 5648.4, "ZBL": 6127.3, "Kr–C": 5272.7, "Molière": 6625.4}, {"distance_Å": 0.5, "r²SCAN": 4057.4, "LDA": 4041.4, "PBE0": 4053.9, "ωB97M-V": 4057.1, "Hartree–Fock": 4069.5, "MP2": 4058.6, "CCSD(T)": 4060.8, "ZBL": 4418.8, "Kr–C": 3753.6, "Molière": 4864.3}, {"distance_Å": 0.6, "r²SCAN": 2259.9, "LDA": 2246.7, "PBE0": 2256.8, "ωB97M-V": 2259.0, "Hartree–Fock": 2270.2, "MP2": 2260.0, "CCSD(T)": 2262.0, "ZBL": 2422.5, "Kr–C": 2006.0, "Molière": 2707.4}, {"distance_Å": 0.7, "r²SCAN": 1314.3, "LDA": 1303.5, "PBE0": 1311.9, "ωB97M-V": 1313.7, "Hartree–Fock": 1323.9, "MP2": 1314.7, "CCSD(T)": 1316.6, "ZBL": 1400.1, "Kr–C": 1130.5, "Molière": 1552.8}, {"distance_Å": 0.8, "r²SCAN": 780.6, "LDA": 772.1, "PBE0": 778.7, "ωB97M-V": 780.1, "Hartree–Fock": 788.5, "MP2": 780.4, "CCSD(T)": 782.1, "ZBL": 841.9, "Kr–C": 661.6, "Molière": 909.7}, {"distance_Å": 0.9, "r²SCAN": 480.7, "LDA": 473.9, "PBE0": 479.2, "ωB97M-V": 480.2, "Hartree–Fock": 487.6, "MP2": 480.1, "CCSD(T)": 481.5, "ZBL": 522.5, "Kr–C": 397.7, "Molière": 541.5}, {"distance_Å": 1.0, "r²SCAN": 307.6, "LDA": 301.7, "PBE0": 306.4, "ωB97M-V": 307.2, "Hartree–Fock": 314.2, "MP2": 306.7, "CCSD(T)": 308.1, "ZBL": 333.0, "Kr–C": 243.9, "Molière": 326.4}, {"distance_Å": 1.1, "r²SCAN": 201.5, "LDA": 196.6, "PBE0": 200.7, "ωB97M-V": 201.5, "Hartree–Fock": 208.1, "MP2": 200.8, "CCSD(T)": 202.4, "ZBL": 217.3, "Kr–C": 151.7, "Molière": 198.7}, {"distance_Å": 1.2, "r²SCAN": 133.8, "LDA": 129.1, "PBE0": 133.2, "ωB97M-V": 133.8, "Hartree–Fock": 140.6, "MP2": 132.6, "CCSD(T)": 134.4, "ZBL": 144.8, "Kr–C": 95.47, "Molière": 122.0}, {"distance_Å": 1.3, "r²SCAN": 89.23, "LDA": 84.69, "PBE0": 88.72, "ωB97M-V": 89.24, "Hartree–Fock": 96.23, "MP2": 87.36, "CCSD(T)": 89.5, "ZBL": 98.34, "Kr–C": 60.59, "Molière": 75.4}, {"distance_Å": 1.4, "r²SCAN": 59.44, "LDA": 55.38, "PBE0": 59.09, "ωB97M-V": 59.47, "Hartree–Fock": 66.53, "MP2": 57.14, "CCSD(T)": 59.51, "ZBL": 67.96, "Kr–C": 38.73, "Molière": 46.89}, {"distance_Å": 1.5, "r²SCAN": 39.68, "LDA": 36.05, "PBE0": 39.35, "ωB97M-V": 39.57, "Hartree–Fock": 45.56, "MP2": 38.33, "CCSD(T)": 39.95, "ZBL": 47.7, "Kr–C": 24.9, "Molière": 29.31}, {"distance_Å": 1.6, "r²SCAN": 25.66, "LDA": 22.59, "PBE0": 25.49, "ωB97M-V": 25.8, "Hartree–Fock": 30.91, "MP2": 24.98, "CCSD(T)": 26.02, "ZBL": 33.96, "Kr–C": 16.09, "Molière": 18.4}, {"distance_Å": 1.8, "r²SCAN": 9.591, "LDA": 6.923, "PBE0": 9.515, "ωB97M-V": 9.772, "Hartree–Fock": 14.45, "MP2": 9.169, "CCSD(T)": 9.835, "ZBL": 17.84, "Kr–C": 6.798, "Molière": 7.335}, {"distance_Å": 2.0, "r²SCAN": 2.297, "LDA": -0.125, "PBE0": 2.233, "ωB97M-V": 2.474, "Hartree–Fock": 6.545, "MP2": 1.595, "CCSD(T)": 2.491, "ZBL": 9.735, "Kr–C": 2.909, "Molière": 2.961}, {"distance_Å": 2.2, "r²SCAN": -0.754, "LDA": -2.761, "PBE0": -0.659, "ωB97M-V": -0.43, "Hartree–Fock": 2.743, "MP2": -1.34, "CCSD(T)": -0.389, "ZBL": 5.469, "Kr–C": 1.258, "Molière": 1.207}, {"distance_Å": 2.4, "r²SCAN": -1.867, "LDA": -3.396, "PBE0": -1.745, "ωB97M-V": -1.457, "Hartree–Fock": 1.036, "MP2": -1.63, "CCSD(T)": -1.306, "ZBL": 3.139, "Kr–C": 0.548, "Molière": 0.496}], "closest_approach": {"about": "The turning point of a head-on collision with that energy in the centre-of-mass frame, by interpolating each method's energies.", "values": [{"energy_eV": 1, "distance_Å": {"r²SCAN": 2.064, "LDA": 1.952, "PBE0": 2.064, "ωB97M-V": 2.078, "MP2": 2.026, "CCSD(T)": 2.078, "ZBL": 2.83, "Kr–C": 2.255, "Molière": 2.242}, "formulas'_errors_in_%_of_r²SCAN's_distance": {"ZBL": 37.1, "Kr–C": 9.3, "Molière": 8.6}, "of_the_methods_but_Hartree–Fock": {"spread_in_%_of_r²SCAN's_distance": 6.1, "against_ZBL": "all stop the atoms closer together"}}, {"energy_eV": 3, "distance_Å": {"r²SCAN": 1.971, "LDA": 1.889, "PBE0": 1.968, "ωB97M-V": 1.977, "Hartree–Fock": 2.18, "MP2": 1.946, "CCSD(T)": 1.978, "ZBL": 2.417, "Kr–C": 1.993, "Molière": 1.997}, "formulas'_errors_in_%_of_r²SCAN's_distance": {"ZBL": 22.6, "Kr–C": 1.1, "Molière": 1.3}, "of_the_methods_but_Hartree–Fock": {"spread_in_%_of_r²SCAN's_distance": 4.5, "against_ZBL": "all stop the atoms closer together"}}, {"energy_eV": 10, "distance_Å": {"r²SCAN": 1.792, "LDA": 1.746, "PBE0": 1.791, "ωB97M-V": 1.796, "Hartree–Fock": 1.895, "MP2": 1.785, "CCSD(T)": 1.797, "ZBL": 1.991, "Kr–C": 1.71, "Molière": 1.732}, "formulas'_errors_in_%_of_r²SCAN's_distance": {"ZBL": 11.1, "Kr–C": -4.6, "Molière": -3.4}, "of_the_methods_but_Hartree–Fock": {"spread_in_%_of_r²SCAN's_distance": 2.8, "against_ZBL": "all stop the atoms closer together"}}, {"energy_eV": 30, "distance_Å": {"r²SCAN": 1.565, "LDA": 1.541, "PBE0": 1.563, "ωB97M-V": 1.566, "Hartree–Fock": 1.608, "MP2": 1.558, "CCSD(T)": 1.568, "ZBL": 1.637, "Kr–C": 1.458, "Molière": 1.495}, "formulas'_errors_in_%_of_r²SCAN's_distance": {"ZBL": 4.6, "Kr–C": -6.9, "Molière": -4.5}, "of_the_methods_but_Hartree–Fock": {"spread_in_%_of_r²SCAN's_distance": 1.7, "against_ZBL": "all stop the atoms closer together"}}, {"energy_eV": 100, "distance_Å": {"r²SCAN": 1.272, "LDA": 1.261, "PBE0": 1.27, "ωB97M-V": 1.272, "Hartree–Fock": 1.29, "MP2": 1.268, "CCSD(T)": 1.273, "ZBL": 1.296, "Kr–C": 1.19, "Molière": 1.241}, "formulas'_errors_in_%_of_r²SCAN's_distance": {"ZBL": 1.9, "Kr–C": -6.4, "Molière": -2.4}, "of_the_methods_but_Hartree–Fock": {"spread_in_%_of_r²SCAN's_distance": 1.0, "against_ZBL": "all stop the atoms closer together"}}, {"energy_eV": 300, "distance_Å": {"r²SCAN": 1.006, "LDA": 1.001, "PBE0": 1.005, "ωB97M-V": 1.005, "Hartree–Fock": 1.011, "MP2": 1.005, "CCSD(T)": 1.006, "ZBL": 1.024, "Kr–C": 0.957, "Molière": 1.017}, "formulas'_errors_in_%_of_r²SCAN's_distance": {"ZBL": 1.8, "Kr–C": -4.8, "Molière": 1.1}, "of_the_methods_but_Hartree–Fock": {"spread_in_%_of_r²SCAN's_distance": 0.5, "against_ZBL": "all stop the atoms closer together"}}, {"energy_eV": 1000, "distance_Å": {"r²SCAN": 0.752, "LDA": 0.75, "PBE0": 0.751, "ωB97M-V": 0.752, "Hartree–Fock": 0.753, "MP2": 0.752, "CCSD(T)": 0.752, "ZBL": 0.765, "Kr–C": 0.722, "Molière": 0.782}, "formulas'_errors_in_%_of_r²SCAN's_distance": {"ZBL": 1.8, "Kr–C": -3.9, "Molière": 4.0}, "of_the_methods_but_Hartree–Fock": {"spread_in_%_of_r²SCAN's_distance": 0.3, "against_ZBL": "all stop the atoms closer together"}}, {"energy_eV": 3000, "distance_Å": {"r²SCAN": 0.55, "LDA": 0.549, "PBE0": 0.55, "ωB97M-V": 0.55, "Hartree–Fock": 0.551, "MP2": 0.551, "CCSD(T)": 0.551, "ZBL": 0.563, "Kr–C": 0.535, "Molière": 0.582}, "formulas'_errors_in_%_of_r²SCAN's_distance": {"ZBL": 2.4, "Kr–C": -2.8, "Molière": 5.8}, "of_the_methods_but_Hartree–Fock": {"spread_in_%_of_r²SCAN's_distance": 0.3, "against_ZBL": "all stop the atoms closer together"}}]}, "momentum_transfer_cross_section": {"about": "The classical scattering integral of 1 − cos θ over the impact area, at that energy in the centre-of-mass frame, by our own quadrature. A calculated curve counts only where it's positive, so the pair's attraction is left out. The nuclear stopping is the energy that the moving atom loses to one at rest, integrated over the impact area, and so is that area times half its loss in a head-on collision. It's for the elements' mean masses, and leaves out electronic stopping.", "values": [{"energy_eV": 100, "area_Å²": {"r²SCAN": 5.85, "LDA": 5.73, "PBE0": 5.83, "ωB97M-V": 5.84, "MP2": 5.79, "CCSD(T)": 5.85, "ZBL": 6.05, "Kr–C": 5.02, "Molière": 5.4}, "formulas'_errors_in_%_of_r²SCAN's_area": {"ZBL": 3.5, "Kr–C": -14.1, "Molière": -7.7}, "nuclear_stopping": {"Tc on Bi": {"energy_in_the_laboratory_eV": 147, "eV_Å²": {"r²SCAN": 373.0, "ZBL": 386.0}}, "Bi on Tc": {"energy_in_the_laboratory_eV": 313, "eV_Å²": {"r²SCAN": 796.0, "ZBL": 824.0}}}}, {"energy_eV": 300, "area_Å²": {"r²SCAN": 3.76, "LDA": 3.72, "PBE0": 3.75, "ωB97M-V": 3.75, "MP2": 3.75, "CCSD(T)": 3.76, "ZBL": 3.84, "Kr–C": 3.33, "Molière": 3.71}, "formulas'_errors_in_%_of_r²SCAN's_area": {"ZBL": 2.4, "Kr–C": -11.3, "Molière": -1.3}, "nuclear_stopping": {"Tc on Bi": {"energy_in_the_laboratory_eV": 441, "eV_Å²": {"r²SCAN": 719.0, "ZBL": 736.0}}, "Bi on Tc": {"energy_in_the_laboratory_eV": 940, "eV_Å²": {"r²SCAN": 1530.0, "ZBL": 1570.0}}}}, {"energy_eV": 1000, "area_Å²": {"r²SCAN": 2.13, "LDA": 2.12, "PBE0": 2.13, "ωB97M-V": 2.13, "MP2": 2.13, "CCSD(T)": 2.14, "ZBL": 2.21, "Kr–C": 1.96, "Molière": 2.27}, "formulas'_errors_in_%_of_r²SCAN's_area": {"ZBL": 3.5, "Kr–C": -8.1, "Molière": 6.4}, "nuclear_stopping": {"Tc on Bi": {"energy_in_the_laboratory_eV": 1468, "eV_Å²": {"r²SCAN": 1360.0, "ZBL": 1410.0}}, "Bi on Tc": {"energy_in_the_laboratory_eV": 3134, "eV_Å²": {"r²SCAN": 2910.0, "ZBL": 3010.0}}}}, {"energy_eV": 3000, "area_Å²": {"r²SCAN": 1.19, "LDA": 1.19, "PBE0": 1.19, "ωB97M-V": 1.19, "MP2": 1.19, "CCSD(T)": 1.19, "ZBL": 1.24, "Kr–C": 1.11, "Molière": 1.32}, "formulas'_errors_in_%_of_r²SCAN's_area": {"ZBL": 3.8, "Kr–C": -6.7, "Molière": 10.6}, "nuclear_stopping": {"Tc on Bi": {"energy_in_the_laboratory_eV": 4405, "eV_Å²": {"r²SCAN": 2290.0, "ZBL": 2370.0}}, "Bi on Tc": {"energy_in_the_laboratory_eV": 9403, "eV_Å²": {"r²SCAN": 4880.0, "ZBL": 5070.0}}}}]}, "electronic_states": {"about": "In r²SCAN. The screening is the energy as a share of the bare nuclei's repulsion. The spin is the excess of electrons with one spin over those with the other, or 2S. Where S² is well over S(S + 1), the determinant mixes several spin states, and its spin needn't be the true ground state's. Other methods' spins are given where their lowest configuration's differs. A dipole is positive if the second atom's end is. The next configuration's energy is over the lowest's, and is given only where one that was run lies within 1 eV. It has to differ in its numbers of σ, π, δ or φ electrons, or of doubly filled orbitals.", "values": [{"distance_Å": 0.4, "screening": 0.0627, "electrons": "42 σ, 52 π, 24 δ, 8 φ", "spin": 0, "S²": 0.0, "highest_filled_level_eV": -3.97, "dipole_D": -3.59, "next_configuration_eV": 0.34, "starts_tried": 15}, {"distance_Å": 0.45, "screening": 0.0493, "electrons": "44 σ, 50 π, 24 δ, 8 φ", "spin": 2, "S²": 2.01, "highest_filled_level_eV": -3.82, "dipole_D": -3.14, "next_configuration_eV": 0.03, "starts_tried": 18}, {"distance_Å": 0.5, "screening": 0.0395, "electrons": "44 σ, 52 π, 24 δ, 6 φ", "spin": 0, "S²": 1.0, "highest_filled_level_eV": -5.16, "dipole_D": -6.08, "spin_in_other_methods": {"LDA": 2, "PBE0": 2, "ωB97M-V": 2, "Hartree–Fock": 2, "MP2": 2, "CCSD(T)": 2}, "next_configuration_eV": 0.79, "starts_tried": 24}, {"distance_Å": 0.6, "screening": 0.0264, "electrons": "46 σ, 52 π, 24 δ, 4 φ", "spin": 0, "S²": 0.0, "highest_filled_level_eV": -4.22, "dipole_D": 3.43, "next_configuration_eV": 0.71, "starts_tried": 17}, {"distance_Å": 0.7, "screening": 0.0179, "electrons": "46 σ, 52 π, 24 δ, 4 φ", "spin": 0, "S²": 0.0, "highest_filled_level_eV": -4.36, "dipole_D": 2.95, "starts_tried": 13}, {"distance_Å": 0.8, "screening": 0.0122, "electrons": "46 σ, 52 π, 24 δ, 4 φ", "spin": 0, "S²": 0.0, "highest_filled_level_eV": -4.42, "dipole_D": 2.84, "starts_tried": 7}, {"distance_Å": 0.9, "screening": 0.00842, "electrons": "46 σ, 52 π, 24 δ, 4 φ", "spin": 0, "S²": 0.0, "highest_filled_level_eV": -4.47, "dipole_D": 2.89, "starts_tried": 7}, {"distance_Å": 1.0, "screening": 0.00598, "electrons": "45 σ, 53 π, 24 δ, 4 φ", "spin": 2, "S²": 2.01, "highest_filled_level_eV": -3.88, "dipole_D": 0.93, "spin_in_other_methods": {"LDA": 0, "PBE0": 0, "ωB97M-V": 0, "MP2": 0, "CCSD(T)": 0}, "next_configuration_eV": 0.08, "starts_tried": 12}, {"distance_Å": 1.1, "screening": 0.00431, "electrons": "45 σ, 53 π, 24 δ, 4 φ", "spin": 2, "S²": 2.01, "highest_filled_level_eV": -4.29, "dipole_D": 0.75, "spin_in_other_methods": {"LDA": 0, "MP2": 0, "CCSD(T)": 0}, "next_configuration_eV": 0.53, "starts_tried": 13}, {"distance_Å": 1.2, "screening": 0.00312, "electrons": "45 σ, 53 π, 24 δ, 4 φ", "spin": 2, "S²": 2.01, "highest_filled_level_eV": -4.13, "dipole_D": 0.76, "spin_in_other_methods": {"LDA": 0, "MP2": 0, "CCSD(T)": 0}, "next_configuration_eV": 0.29, "starts_tried": 34}, {"distance_Å": 1.3, "screening": 0.00226, "electrons": "46 σ, 52 π, 24 δ, 4 φ", "spin": 0, "S²": 0.0, "highest_filled_level_eV": -4.08, "dipole_D": 1.58, "spin_in_other_methods": {"Hartree–Fock": 2}, "next_configuration_eV": 0.18, "starts_tried": 37}, {"distance_Å": 1.4, "screening": 0.00162, "electrons": "46 σ, 52 π, 24 δ, 4 φ", "spin": 0, "S²": 0.0, "highest_filled_level_eV": -3.87, "dipole_D": 1.12, "spin_in_other_methods": {"Hartree–Fock": 4}, "next_configuration_eV": 0.49, "starts_tried": 30}, {"distance_Å": 1.5, "screening": 0.00116, "electrons": "47 σ, 52 π, 23 δ, 4 φ", "spin": 2, "S²": 2.03, "highest_filled_level_eV": -4.21, "dipole_D": 1.02, "spin_in_other_methods": {"LDA": 0, "PBE0": 0, "ωB97M-V": 0, "Hartree–Fock": 6, "CCSD(T)": 0}, "next_configuration_eV": 0.01, "starts_tried": 33}, {"distance_Å": 1.6, "screening": 0.000799, "electrons": "47 σ, 52 π, 23 δ, 4 φ", "spin": 2, "S²": 2.03, "highest_filled_level_eV": -4.06, "dipole_D": 0.46, "spin_in_other_methods": {"Hartree–Fock": 6}, "next_configuration_eV": 0.52, "starts_tried": 30}, {"distance_Å": 1.8, "screening": 0.000336, "electrons": "47 σ, 52 π, 23 δ, 4 φ", "spin": 2, "S²": 2.05, "highest_filled_level_eV": -4.06, "dipole_D": -1.02, "spin_in_other_methods": {"Hartree–Fock": 6, "MP2": 0}, "next_configuration_eV": 0.18, "starts_tried": 41}, {"distance_Å": 2.0, "screening": 8.94e-05, "electrons": "48 σ, 52 π, 22 δ, 4 φ", "spin": 2, "S²": 2.21, "highest_filled_level_eV": -3.98, "dipole_D": -1.03, "spin_in_other_methods": {"Hartree–Fock": 4, "MP2": 0}, "next_configuration_eV": 0.13, "starts_tried": 33}, {"distance_Å": 2.2, "screening": -3.23e-05, "electrons": "47 σ, 53 π, 22 δ, 4 φ", "spin": 4, "S²": 6.24, "highest_filled_level_eV": -3.95, "dipole_D": -2.01, "spin_in_other_methods": {"LDA": 2, "PBE0": 2, "ωB97M-V": 2, "MP2": 0, "CCSD(T)": 2}, "next_configuration_eV": 0.11, "starts_tried": 34}, {"distance_Å": 2.4, "screening": -8.72e-05, "electrons": "47 σ, 53 π, 22 δ, 4 φ", "spin": 4, "S²": 6.47, "highest_filled_level_eV": -4.01, "dipole_D": -2.32, "spin_in_other_methods": {"LDA": 2, "ωB97M-V": 2, "MP2": 0, "CCSD(T)": 2}, "next_configuration_eV": 0.22, "starts_tried": 35}]}, "convergence_with_the_basis": [{"distance_Å": 0.6, "r²SCAN_eV": {"double_zeta": 2279.6, "triple_zeta": 2259.9, "quadruple_zeta": 2252.0}, "triple_over_quadruple_in_%": 0.3}, {"distance_Å": 1.0, "r²SCAN_eV": {"double_zeta": 312.4, "triple_zeta": 307.6, "quadruple_zeta": 305.6}, "triple_over_quadruple_in_%": 0.6}, {"distance_Å": 1.6, "r²SCAN_eV": {"double_zeta": 26.17, "triple_zeta": 25.66, "quadruple_zeta": 25.55}, "triple_over_quadruple_in_%": 0.5}, {"distance_Å": 2.0, "r²SCAN_eV": {"double_zeta": 2.349, "triple_zeta": 2.297, "quadruple_zeta": 2.262}, "triple_over_quadruple_in_%": 1.5}], "against_VASP": {"about": "How close VASP's PAW files can come. These are other runs than those above: r²SCAN without spin and with Fermi smearing of 0.3 eV, for the pair and its atoms, so that both codes treat spin and occupations alike. The values are free energies. VASP had its PBE-made files, a cubic box of 11 Å and the stated cutoff. Its error is against PySCF with all electrons, and includes those of its frozen cores, its overlapping spheres, its cutoff and its box, and that of PySCF's basis. The box's reached 3.5% in tests with Cs, at 3 eV. VASP's error is given as a percentage only where the all-electron repulsion is over 3 eV. A null is a run that didn't converge or finish, as VASP's may not where its spheres overlap far.", "values": [{"distance_Å": 1.1, "all_electrons_eV": 198.1, "VASP_eV": {"Tc and Bi at 400 eV": 35.58, "Tc_pv and Bi_d at 400 eV": 122.7, "Tc_sv_GW and Bi_sv_GW at 900 eV": 216.7}, "error_in_%": {"Tc and Bi at 400 eV": -82.0, "Tc_pv and Bi_d at 400 eV": -38.1, "Tc_sv_GW and Bi_sv_GW at 900 eV": 9.4}}, {"distance_Å": 1.2, "all_electrons_eV": 130.3, "VASP_eV": {"Tc and Bi at 400 eV": 27.27, "Tc_pv and Bi_d at 400 eV": 81.93, "Tc_sv_GW and Bi_sv_GW at 900 eV": 138.4}, "error_in_%": {"Tc and Bi at 400 eV": -79.1, "Tc_pv and Bi_d at 400 eV": -37.1, "Tc_sv_GW and Bi_sv_GW at 900 eV": 6.2}}, {"distance_Å": 1.3, "all_electrons_eV": 85.62, "VASP_eV": {"Tc and Bi at 400 eV": 21.19, "Tc_pv and Bi_d at 400 eV": 56.26, "Tc_sv_GW and Bi_sv_GW at 900 eV": 89.5}, "error_in_%": {"Tc and Bi at 400 eV": -75.3, "Tc_pv and Bi_d at 400 eV": -34.3, "Tc_sv_GW and Bi_sv_GW at 900 eV": 4.5}}, {"distance_Å": 1.4, "all_electrons_eV": 55.89, "VASP_eV": {"Tc and Bi at 400 eV": 16.48, "Tc_pv and Bi_d at 400 eV": 39.09, "Tc_sv_GW and Bi_sv_GW at 900 eV": 57.85}, "error_in_%": {"Tc and Bi at 400 eV": -70.5, "Tc_pv and Bi_d at 400 eV": -30.1, "Tc_sv_GW and Bi_sv_GW at 900 eV": 3.5}}, {"distance_Å": 1.5, "all_electrons_eV": 35.93, "VASP_eV": {"Tc and Bi at 400 eV": 12.61, "Tc_pv and Bi_d at 400 eV": 26.91, "Tc_sv_GW and Bi_sv_GW at 900 eV": 36.85}, "error_in_%": {"Tc and Bi at 400 eV": -64.9, "Tc_pv and Bi_d at 400 eV": -25.1, "Tc_sv_GW and Bi_sv_GW at 900 eV": 2.6}}, {"distance_Å": 1.6, "all_electrons_eV": 22.23, "VASP_eV": {"Tc and Bi at 400 eV": 9.122, "Tc_pv and Bi_d at 400 eV": 17.86, "Tc_sv_GW and Bi_sv_GW at 900 eV": 22.63}, "error_in_%": {"Tc and Bi at 400 eV": -59.0, "Tc_pv and Bi_d at 400 eV": -19.7, "Tc_sv_GW and Bi_sv_GW at 900 eV": 1.8}}, {"distance_Å": 1.8, "all_electrons_eV": 6.349, "VASP_eV": {"Tc and Bi at 400 eV": 2.702, "Tc_pv and Bi_d at 400 eV": 5.702, "Tc_sv_GW and Bi_sv_GW at 900 eV": 6.452}, "error_in_%": {"Tc and Bi at 400 eV": -57.4, "Tc_pv and Bi_d at 400 eV": -10.2, "Tc_sv_GW and Bi_sv_GW at 900 eV": 1.6}}, {"distance_Å": 2.0, "all_electrons_eV": -0.743, "VASP_eV": {"Tc and Bi at 400 eV": -1.683, "Tc_pv and Bi_d at 400 eV": -0.762, "Tc_sv_GW and Bi_sv_GW at 900 eV": -0.702}}, {"distance_Å": 2.2, "all_electrons_eV": -3.495, "VASP_eV": {"Tc and Bi at 400 eV": -3.714, "Tc_pv and Bi_d at 400 eV": -3.482, "Tc_sv_GW and Bi_sv_GW at 900 eV": -3.473}}, {"distance_Å": 2.4, "all_electrons_eV": -4.21, "VASP_eV": {"Tc and Bi at 400 eV": -4.25, "Tc_pv and Bi_d at 400 eV": -4.199, "Tc_sv_GW and Bi_sv_GW at 900 eV": -4.19}}]}, "notes_on_the_results": {"doubts": ["r²SCAN's lowest free Tc atom has a hybrid of s and dz², where Hartree–Fock's and CCSD(T)'s is d⁵s². So their curves end in unlike atoms, and r²SCAN's last few eV are less sure, as are the formulas' errors against them.", "At 1.6 Å a coupled-cluster amplitude is over 0.25, so one determinant describes the pair poorly, and MP2 and CCSD(T) are less sure there."]}, "run_times": ["a free atom's levels in PySCF, in r²SCAN and then Hartree–Fock, to choose its frozen core, 2 runs (1 atoms): 6 to 11 s each on 16 vCPUs (AMD EPYC, Intel Xeon).", "all-electron runs of a free atom in PySCF: a search of its configurations in r²SCAN, and then LDA, PBE0, ωB97M-V, Hartree–Fock, MP2 and CCSD(T), 2 runs (1 atoms): 87 to 128 s each on 16 vCPUs (AMD EPYC).", "all-electron runs of the pair at each distance in PySCF: a search of its configurations in r²SCAN, and then LDA, PBE0, ωB97M-V, Hartree–Fock, MP2 and CCSD(T) (2 atoms): 11,497 s on 32 vCPUs (AMD EPYC).", "a search of the pair's configurations, in all-electron Hartree–Fock in PySCF (2 atoms): 7,827 s on 32 vCPUs (Intel Xeon).", "all-electron runs of a free atom in PySCF, from each high-spin filling of its s and d orbitals: r²SCAN, LDA, PBE0, ωB97M-V, Hartree–Fock, MP2 and CCSD(T) (1 atoms): 650 s on 16 vCPUs (Intel Xeon).", "all-electron runs of the pair in PySCF, in each method, from its free atoms' Hartree–Fock orbitals (2 atoms): 1,636 s on 16 vCPUs (AMD EPYC).", "all-electron r²SCAN single points without spin in PySCF, of the pair and its atoms (2 atoms): 331 s on 16 vCPUs (AMD EPYC)."]}